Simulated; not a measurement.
{"formula": "CaIrIn4", "space_group": "Pmma", "property": "Bader charges", "method": {"name": "r²SCAN, with Bader's analysis of the density", "program": "our DFT code", "known_error": "In our tests on over 100 crystals, our DFT code's and VASP's mean charges of an element differed by 0.01 e in the median, and by about 0.3 e at most, in perchlorates, where our DFT code's match a calculation with all the electrons."}, "notes": ["Sites are numbered by element in the order of the structure's list, and are given only where an element's atoms differ by 0.05 e or more.", "A Bader charge is not an oxidation state: in a salt it's usually smaller, and in an alloy it also counts how the atoms share the space.", "Our own script averages the atoms' charges, and gives any maximum of the density on a bond between two like atoms of a non-metal or metalloid to those atoms.", "Electrons between the atoms, as in an electride, count as an atom's unless the density has a maximum there.", "The values leave out spin–orbit coupling."], "values": {"mean_charges_e": {"Ca": 1.38, "Ir": -1.46, "In": 0.02}, "charges_of_unlike_sites_e": {"In1": 0.31, "In2": -0.14, "In3": -0.04}, "mean_basin_volumes_Å3": {"Ca": 15.3, "Ir": 24.9, "In": 24.7}}, "structure": {"cell": {"a": 8.701, "b": 4.266, "c": 7.492}, "sites": [["Ca", "2e", 0.25, 0, 0.4016], ["Ir", "2e", 0.25, 0, 0.8058], ["In", "2a", 0, 0, 0], ["In", "2f", 0.25, 0.5, 0.0669], ["In", "4j", 0.0652, 0.5, 0.6855]], "relaxed_in": "r²SCAN", "starting_structure": "a calculated one from the Materials Project"}, "ground_state": {"method": "r²SCAN", "program": "our DFT code", "energy_above_hull_meV_per_atom": 0, "magnetic_order": "none"}, "run_times": {"this_property": ["Our DFT code, r²SCAN single point with Bader charges (12 atoms, 320 k-points): 11 s on 16 vCPUs (AMD EPYC)."]}}